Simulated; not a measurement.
{"formula": "NaCaFe2Cl8", "space_group": "P-1", "property": "band gap", "method": {"name": "HSE06, without phonons or spin–orbit coupling", "program": "dft", "known_error": "In our tests on 44 magnetic insulators of 3d metals, HSE06 missed the measured gap, mostly an edge of absorption, by 0.7 eV on average, and was usually too wide."}, "notes": ["Whether the gap is direct is judged in the zone of the magnetic cell, which is twice as large as the crystal's primitive cell and folds its bands.", "HSE06 can hold up moments and open a false gap in a compound that is really a metal, as many with one d electron or a mixed valence are.", "The remaining notes are on the crystal's structure and ground state.", "r²SCAN+U+rVV10 can choose the wrong magnetic order, or give one to a crystal that really has none.", "With a U, an order of the d orbitals can distort a crystal far more than it really does."], "caution": "The crystal's structure or ground state is in some doubt; see the notes after the results.", "values": {"band_gap_eV": 0.16, "gap_type": "indirect, but nearly direct", "least_direct_gap_eV": 0.19, "sizes_of_the_largest_moments_within_atomic_spheres_μB": {"Fe": 3.73, "Cl": 0.13}}, "structure": {"cell": {"a": 6.379, "b": 6.409, "c": 8.9, "alpha": 87.44, "beta": 85.43, "gamma": 62.21}, "sites": [["Na", "1a", 0, 0, 0], ["Ca", "1b", 0, 0, 0.5], ["Fe", "2i", 0.2531, 0.3663, 0.7669], ["Cl", "2i", 0.0687, 0.628, 0.3299], ["Cl", "2i", 0.2533, 0.724, 0.7389], ["Cl", "2i", 0.2573, 0.2498, 0.0066], ["Cl", "2i", 0.4094, 0.9264, 0.343]], "relaxed_in": "r²SCAN+U+rVV10 (U = 2.5 eV on Fe)", "starting_structure": "a calculated one from the Alexandria database"}, "ground_state": {"method": "r²SCAN+U+rVV10", "program": "dft", "energy_above_hull_meV_per_atom": 119, "band_gap_eV": 0.11, "magnetic_order": "antiferromagnetic", "kind_of_order_is_decided_in_this_method": false}, "notes_on_the_results": {"notes": ["The remaining notes are on the crystal's structure and ground state.", "The crystal's relaxation began in space group P-3 with 12 atoms in the primitive cell, and didn't keep that symmetry.", "The magnetic order is undecided, since the lowest states are too close to rank with confidence."]}, "run_times": {"this_property": ["HSE06 single point with band energies, 3 runs (24 atoms, 12 k-points, spin-polarised): from 62 s to 79 s (both of those: bands at 8 k-points) on 32 vCPUs (Intel Xeon), summing to 3.5 min.", "PBEsol+U single point, 2 runs (24 atoms, 6 k-points, spin-polarised): 12 to 27 s each on 4 vCPUs (Intel Xeon).", "PBEsol+U search for the lowest filling of the orbitals (24 atoms, 6 k-points, spin-polarised, light settings): 4.0 min on 4 vCPUs (Intel Xeon).", "Together these used 2.2 vCPU-hours."]}}